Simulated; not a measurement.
{"formula": "BiCr2GeO8", "space_group": "Cmmm", "property": "plasma frequency and Fermi velocity", "method": {"name": "r²SCAN+U (U = 1 eV on Cr)", "program": "The DFT code and BoltzTraP2 26.3.1", "known_error": "In our tests on 28 metals, its plasma frequencies missed the measured ones by 13% in the median and were mostly too high, most of all in the magnets Fe and FeSn, at 1.7 and 2.6 times the measured."}, "notes": ["BoltzTraP2 interpolated the bands from 666 irreducible k-points. The sums over the Fermi surface are at 300 K, without spin–orbit coupling. The plasma frequency is Drude's, unscreened. All electrons are taken to have one mean free path λ, which isn't calculated. Correlations that make electrons heavier are left out.", "These figures depend on the U, and this method can leave a real Mott insulator metallic.", "These are the figures of the magnetic order that is given, and can change much with that order.", "The remaining notes are on the crystal's structure and ground state.", "r²SCAN+U can choose the wrong magnetic order, or give one to a crystal that really has none."], "caution": "The crystal's structure or ground state is in some doubt; see the notes after the results.", "structure": {"cell": {"a": 6.428, "b": 6.461, "c": 6.112}, "sites": [["Bi", "2a", 0, 0, 0], ["Cr", "4l", 0, 0.5, 0.2634], ["Ge", "2d", 0, 0, 0.5], ["O", "4g", 0.3197, 0, 0], ["O", "4h", 0.3028, 0, 0.5], ["O", "8n", 0, 0.1973, 0.2732]], "relaxed_in": "r²SCAN+U (U = 1 eV on Cr)", "starting_structure": "a calculated one from the Alexandria database"}, "values": {"plasma_frequency_eV": 1.16, "rms_fermi_velocity_1e5_m_per_s": 1.53, "resistivity_times_mean_free_path_1e-16_ohm_m2": 60.8, "lowest_plasma_frequency_eV": 0.64, "highest_plasma_frequency_eV": 1.51, "resistivity_times_mean_free_path_along_best_axis_1e-16_ohm_m2": 38.0, "resistivity_times_mean_free_path_along_worst_axis_1e-16_ohm_m2": 137, "spin_polarisation_of_current_percent": 100}, "ground_state": {"method": "r²SCAN+U", "program": "dft", "energy_above_hull_meV_per_atom": 103, "magnetic_order": "ferromagnetic"}, "notes_on_the_results": {"notes": ["The plasma frequency is 1.51 eV along b, 1.15 along c and 0.64 along a, with a root mean square of 1.16.", "The resistivity times λ is 38.0 × 10⁻¹⁶ Ω m² along b, 63.5 along c and 137 along a, with a harmonic mean of 60.8.", "The mean plasma frequency is 1.16 eV for the majority spin and 0.00 eV for the minority spin, which add in squares. In these sums the two spins have 0.23 and 0.00 states per eV and atom. With one relaxation time, the current's spin polarisation is 100%, in favour of the majority spin.", "The remaining notes are on the crystal's structure and ground state.", "The crystal comes out as a metal with its U, which suits insulators: a U favours moments, and an order of charges or orbitals that would open a gap can be missed."]}, "run_times": {"this_property": ["r²SCAN+U single point with band energies, 5 runs (12 atoms, 768 k-points, spin-polarised): from 15 s (bands at 275 k-points) to 60 s (bands at 666 k-points) on 16 vCPUs, summing to 3.3 min.", "BoltzTraP2, band interpolation and Boltzmann transport, 3 runs (12 atoms, 4 bands): from 3 s (111 irreducible k-points) to 5 s (666 irreducible k-points) on 4 vCPUs (AMD EPYC), summing to 11 s.", "Together these used 54 vCPU-minutes."]}}